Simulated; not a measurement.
{"formula": "Bi2CuO4", "space_group": "I4cm", "property": "lattice thermal conductivity", "of": {"temperature_K": 600}, "method": {"name": "the phonons' Boltzmann equation with three-phonon, four-phonon and isotope scattering but none by spins, and wave-like tunnelling between branches, on forces from r²SCAN", "program": "The DFT code, phono3py 4.13 and FourPhonon 1.3, with our own scripts for the force constants", "known_error": "In our test of r²SCAN near 300 K on 7 crystals with such strongly damped phonons, it was typically a factor of 1.4 from the measured value, and mostly too low. None of those was a metal or a magnet, or held hydrogen."}, "notes": ["The crystal is taken as perfectly ordered, and any mixing of its elements on one kind of site, as in a solid solution, would usually lower the conductivity, and greatly if their masses differ widely.", "The conductivity is a mean over directions, for the perfect lattice as it is at 0 K, whether or not that survives to this temperature.", "The force constants were fitted to the forces in 100 randomly displaced supercells, with Born charges found by perturbation theory with PBEsol+U, on the crystal as relaxed in that, with a U of 7 eV on Cu.", "The forces are those of the antiferromagnetic state that was calculated, at 0 K. Heat that the spins carry is left out, and so is their scattering of phonons. That scattering would lower the lattice's part, above all where the spins are disordered. In our test at 300 K, MnF₂, MnO and MnTe, and NiO and Fe₂O₃ with a U, came out at 0.7 to 1.4 times their measured conductivities, but Cr₂O₃ at 3.4 times.", "The strongest bonds set the cubic forces' share, which says little of a loosely held atom.", "The carriers' medians are weighted by the heat that each mode carries, and that of the free path needn't be the product of the other two. These medians follow whichever modes still carry the heat, so more scattering can raise them.", "Branches are counted from the lowest at each wavevector.", "The phonons' mesh has 450 wavevectors, and a listed mode's share of the heat is that of all its equivalent wavevectors together. The modes nearest Γ also stand for the longer waves that the mesh misses, so their shares, and those of the lowest frequencies, depend on the mesh.", "Tunnelling between branches is in the conductivity, and is left out of the shares of the heat and of the medians.", "The heat capacity and the diffusivity too are the vibrations' alone.", "Wavevectors q are in the reciprocal axes of the conventional cell.", "The vibrations are calculated without spin–orbit coupling, which can shift them with such heavy atoms.", "The remaining notes are on the crystal's structure and ground state.", "A real form can lie above another if it is made at high pressure or temperature. DFT can also misrank two forms, as r²SCAN puts rutile above anatase, and hcp Co above bcc.", "r²SCAN binds monovalent Cu in oxides too weakly against divalent Cu and the metal, by about 0.1 eV for each Cu atom in our test against measurement. So it makes Cu₂O unstable against CuO and Cu, though the real one is stable.", "r²SCAN can choose the wrong magnetic order, or give one to a crystal that really has none."], "caution": "Some of these results are doubtful; see the notes after them.", "values": {"conductivity_W_per_m_K": 2.9, "conductivity_by_axis_W_per_m_K": {"a": 2.7, "b": 2.7, "c": 3.2}, "isotopically_pure_conductivity_W_per_m_K": 2.9, "conductivity_in_100_nm_grains_W_per_m_K": 2.3, "conductivity_by_axis_within_one_100_nm_grain_W_per_m_K": {"a": 2.1, "b": 2.1, "c": 2.8}, "frequency_below_which_heat_is_carried_in_100_nm_grains_cm-1": {"50%": 44, "90%": 266}, "percent_of_heat_by_the_lowest_three_branches_in_100_nm_grains": 64, "lattice_thermal_diffusivity_mm2_per_s": 1.1, "isochoric_heat_capacity_MJ_per_m3_K": 2.53, "heat_carriers": {"median_free_path_nm": 19, "median_speed_km_per_s": 2.1, "median_lifetime_ps": 9.4, "percent_of_heat_capacity_that_carries_half_the_heat": 1.3}, "frequency_below_which_heat_is_carried_cm-1": {"50%": 41, "90%": 221}, "percent_of_heat_by_frequency_cm-1": {"0 to 50": 66, "50 to 100": 13, "100 to 150": 4, "150 to 200": 5, "200 to 250": 3, "250 to 300": 3, "300 to 350": 2, "over 350": 4}, "percent_of_heat_by_branch": {"1": 26, "2": 24, "3": 21, "4": 2, "5": 3, "6": 1, "7 to 42": 23}, "modes_that_carry_the_most_heat": [{"branch": 3, "at": "q = (1/5, 0, 1/9)", "equivalent_wavevectors": 8, "frequency_cm-1": 29, "speed_km_per_s": 3.2, "lifetime_ps": 22, "percent_of_heat": 5.0}, {"branch": 3, "at": "q = (1/5, 0, 0)", "equivalent_wavevectors": 4, "frequency_cm-1": 27, "speed_km_per_s": 3.4, "lifetime_ps": 27, "percent_of_heat": 4.2}, {"branch": 2, "at": "q = (2/5, 1/5, 1/9)", "equivalent_wavevectors": 16, "frequency_cm-1": 34, "speed_km_per_s": 2.6, "lifetime_ps": 13, "percent_of_heat": 3.0}, {"branch": 1, "at": "q = (1/5, 0, 1/9)", "equivalent_wavevectors": 8, "frequency_cm-1": 23, "speed_km_per_s": 2.7, "lifetime_ps": 17, "percent_of_heat": 2.8}, {"branch": 2, "at": "q = (1/5, 0, 1/9)", "equivalent_wavevectors": 8, "frequency_cm-1": 23, "speed_km_per_s": 2.5, "lifetime_ps": 19, "percent_of_heat": 2.7}, {"branch": 3, "at": "q = (1/5, 1/5, 1/9)", "equivalent_wavevectors": 8, "frequency_cm-1": 44, "speed_km_per_s": 3.3, "lifetime_ps": 12, "percent_of_heat": 2.5}, {"branch": 2, "at": "q = (1/5, 0, 0)", "equivalent_wavevectors": 4, "frequency_cm-1": 21, "speed_km_per_s": 2.7, "lifetime_ps": 25, "percent_of_heat": 2.5}, {"branch": 1, "at": "q = (2/5, 1/5, 1/9)", "equivalent_wavevectors": 16, "frequency_cm-1": 30, "speed_km_per_s": 2.3, "lifetime_ps": 13, "percent_of_heat": 2.3}], "heat_capacity_weighted_anharmonic_linewidth_percent_of_frequency": 5.4, "cubic_forces_at_classical_thermal_displacements_percent_of_harmonic": 23, "four_phonon_percent_of_heat_carrying_phonons_scattering": 10, "tunnelling_percent_of_conductivity": 15}, "structure": {"cell": {"a": 8.858, "c": 5.532}, "sites": [["Bi", "8c", 0.1696, 0.6696, 0], ["Cu", "4a", 0, 0, 0.2046], ["O", "16d", 0.1119, 0.1861, 0.1893]], "relaxed_in": "r²SCAN", "starting_structure": "a calculated one from the Alexandria database"}, "ground_state": {"method": "r²SCAN", "program": "dft", "energy_above_hull_meV_per_atom": 88, "magnetic_order": "antiferromagnetic"}, "notes_on_the_results": {"notes": ["The conductivity would be 10% higher without four-phonon scattering, and 2% lower in the relaxation-time approximation.", "Our own correction for the longest sound waves, which phono3py's mesh samples poorly, gives 10% of the conductivity.", "The grains' walls are taken to scatter every phonon. The conductivity in grains includes 0.42 W/(m K) of tunnelling, which was calculated again with the walls' scattering added to the modes' widths. The values by axis within one grain include tunnelling.", "Tunnelling isn't calculated again for the mean values without four-phonon scattering and with one isotope of each element, but is held at 0.42 W/(m K).", "By the fitted force constants, the lowest optical mode at Γ is 49 cm⁻¹, moving the atoms mostly perpendicular to c, with 94% of its kinetic energy on Bi; and the lowest mode of the waves that double the cell, at q = (1/2, 1/2, 0), is 31 cm⁻¹, moving the atoms mostly perpendicular to c, with 72% of its kinetic energy on Bi, 15% on Cu and 13% on O. Under 40 cm⁻¹ the fit can be off by tens of cm⁻¹, and can hide a weak instability. A mode can be low because its atoms are heavy, so these shares needn't show which atom is held most loosely.", "At 600 K its phonons are strongly damped. Heat then also shifts their frequencies, which is left out, and can change the value by a third or more.", "A separate calculation of its harmonic spectrum, by frozen waves, found no imaginary mode at its own wavevectors.", "The remaining notes are on the crystal's structure and ground state.", "The crystal lies 88 meV per atom above another structure of this formula, a measured one (COD 1006031) in space group P4/ncc.", "Without a U, the gap in r²SCAN of a compound with moments on an open d shell can be several times too narrow."]}, "run_times": {"this_property": ["Drawing of randomly displaced supercells: 2 s on 4 vCPUs (AMD EPYC).", "r²SCAN single point, 104 runs (spin-polarised): from 9 s (42 atoms, 9 k-points) to 79 s (70 atoms, 9 k-points) on 16 vCPUs, summing to 51 min.", "PBEsol+U single point, 5 runs (14 atoms, spin-polarised): from 7 s (32 k-points, light settings) to 27 s (180 k-points) on 4 vCPUs, summing to 63 s.", "PBEsol+U search for the lowest filling of the orbitals, 2 runs (14 atoms, 3×3×3 k-mesh, spin-polarised, light settings): 11 to 16 s each on 4 vCPUs (Intel Xeon).", "PBEsol+U relaxation (14 atoms, 45 k-points, spin-polarised, 6 steps): 18 s on 4 vCPUs (Intel Xeon).", "PBEsol+U single point with band energies, 3 runs (14 atoms, 180 k-points, spin-polarised): from 15 s (bands at 34 k-points) to 16 s (bands at 55 k-points) on 16 vCPUs (AMD EPYC), summing to 47 s.", "PBEsol+U single point with band energies, 2 runs (14 atoms, 180 k-points, spin-polarised): 32 s (bands at 17 k-points) and 41 s (bands at 23 k-points) on 4 vCPUs (Intel Xeon).", "PBEsol+U DFPT permittivity and Born charges with their ground state (14 atoms, 81 k-points, further k-points of its own for the field's response, spin-polarised): 60 s on 16 vCPUs (AMD EPYC).", "phono3py and FourPhonon, phonon Boltzmann transport with three-phonon scattering and randomly sampled four-phonon processes, after a fit of force constants to given forces (14 atoms, 450 three-phonon q-points): 3.6 min on 16 vCPUs (AMD EPYC).", "Together these used 15 vCPU-hours."]}}